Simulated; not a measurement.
{"formula": "Fr2LiAmI6", "space_group": "Fm-3m", "property": "band gap", "method": {"name": "HSE06, without phonons or spin–orbit coupling", "program": "our DFT code", "known_error": "We have no test on such magnets, and in our tests on four magnetic dioxides of actinides HSE06 missed the measured gap by 0.3 eV on average."}, "notes": ["The least direct gap is taken within one spin.", "With americium this gap may depend on the code: in our one test, of its diiodide, VASP's was 0.4 eV narrower than our DFT code's.", "Spin–orbit coupling, which is left out, splits the 5f bands of americium, and may change this gap markedly.", "HSE06 with spin–orbit coupling isn't set up here for magnets.", "The remaining notes are on the crystal's structure and ground state.", "Nearly all the compounds of Am and Fr from which the hull is built are copies of like elements' compounds, so a missing competing phase is likelier than usual.", "A partly filled 5f shell has several states in r²SCAN, and a calculation can end in one that is up to 0.1 eV per atom above the lowest, with another gap and another ranking of the magnetic orders. In our tests against measurement, r²SCAN bound trivalent americium too weakly, by about 0.8 eV for each Am atom, and tetravalent by 0.4. So it can make americium divalent where it really isn't.", "The ground state's moments on americium are the spins alone, without the orbital moments that spin–orbit coupling brings. In trivalent americium, the usual kind, the orbital moment cancels the spin, so americium may really have no moment.", "r²SCAN puts the filled 5f levels of americium too high and the empty ones too low, so the real gap may be much wider than r²SCAN's, as it was by 1.5 to 2 eV in our tests of three dioxides.", "The ground state's two gaps alone don't show whether spin–orbit coupling has inverted the bands.", "r²SCAN+rVV10 can choose the wrong magnetic order, or give one to a crystal that really has none."], "caution": "The crystal's structure or ground state is in some doubt; see the notes after the results.", "values": {"band_gap_eV": 1.58, "gap_type": "indirect", "valence_top_at": "Γ", "conduction_bottom_at": "L", "least_direct_gap_eV": 1.64, "least_direct_gap_at": "L", "band_gap_with_spin_orbit_eV": null}, "structure": {"cell": {"a": 11.996}, "sites": [["Fr", "8c", 0.25, 0.25, 0.25], ["Li", "4a", 0, 0, 0], ["Am", "4b", 0.5, 0.5, 0.5], ["I", "24e", 0.2448, 0, 0]], "relaxed_in": "r²SCAN+rVV10", "starting_structure": "a guess, made by putting other elements into another crystal's structure, with its cell estimated from like compounds, by learned potentials and a fit to DFT's volumes"}, "ground_state": {"method": "r²SCAN+rVV10", "program": "our DFT code", "energy_above_hull_meV_per_atom": 0, "band_gap_eV": 0.13, "band_gap_with_spin_orbit_eV": 0.12, "magnetic_order": "ferromagnetic", "kind_of_order_is_decided_in_this_method": false}, "notes_on_the_results": {"notes": ["Both edges belong to the majority spin.", "The remaining notes are on the crystal's structure and ground state.", "The magnetic order is undecided, since the lowest states are too close to rank with confidence.", "A distortion to a lower symmetry strains the crystal by up to 1.3% and shifts atoms by up to 0.01 Å, which is averaged out in the structure that is given."]}, "run_times": {"this_property": ["Our DFT code, HSE06 single point with band energies, 2 runs (10 atoms, 16 k-points, bands at 2 k-points, spin-polarised): 76 s to 2.1 min each on 32 vCPUs.", "Our DFT code, PBEsol+U single point, 2 runs (10 atoms, 9 k-points, spin-polarised): 12 to 13 s each on 4 vCPUs (AMD EPYC).", "Our DFT code, PBEsol+U search for the lowest filling of the orbitals (10 atoms, 9 k-points, spin-polarised, light settings): 3.3 min on 4 vCPUs (AMD EPYC).", "Together these used 2.1 vCPU-hours."]}}